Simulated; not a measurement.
{"formula": "LiSrN", "space_group": "P4_2/mmc", "property": "electronic permittivity and Born charges", "method": {"name": "HSE06 perturbation theory, with the ions held, on the structure from r²SCAN", "program": "dft", "known_error": "In our tests of HSE06 on 19 crystals without moments, the electronic permittivity was typically 2% from the measured one, and at worst 35% too low."}, "notes": ["The indices and the reflectance, at normal incidence, hold well below the gap and above the vibrations, and the polarisability is by Clausius and Mossotti's relation. A single permittivity is a mean over directions, and the single index and the reflectance follow from the mean electronic permittivity. The principal indices are listed lowest first, and the birefringence is their spread.", "Tensors have x along a and y in the plane of a and b, and a Born tensor is that of the atom at its site's listed position, with a row for each direction of the field.", "The structure's stability wasn't tested in HSE06."], "caution": "Some of these results are doubtful; see the notes after them.", "values": {"electronic_permittivity": 5.33, "refractive_index": 2.31, "principal_refractive_indices": [2.239, 2.239, 2.44], "birefringence": 0.201, "reflectance_below_the_gap": 0.156, "electronic_polarisability_Å3_per_formula_unit": 7.61, "electronic_permittivity_tensor": [[5.01, 0, 0], [0, 5.01, 0], [0, 0, 5.95]], "born_charges_e": [{"site": "Li", "mean": 0.87, "tensor": [[0.74, 0, 0], [0, 1.0, 0], [0, 0, 0.87]]}, {"site": "Sr", "mean": 1.92, "tensor": [[1.76, 0, 0], [0, 1.76, 0], [0, 0, 2.24]]}, {"site": "N", "mean": -2.79, "tensor": [[-2.83, 0, 0], [0, -2.43, 0], [0, 0, -3.11]]}]}, "structure": {"cell": {"a": 3.911, "c": 7.059}, "sites": [["Li", "2a", 0, 0, 0], ["Sr", "2f", 0.5, 0.5, 0.25], ["N", "2c", 0, 0.5, 0]], "relaxed_in": "r²SCAN", "starting_structure": "a calculated one from the Materials Project"}, "ground_state": {"method": "r²SCAN", "program": "dft", "energy_above_hull_meV_per_atom": 0, "magnetic_order": "none"}, "notes_on_the_results": {"notes": ["Where the gap without exact exchange is narrow or closed, as it is here, HSE06's electronic permittivity can be far off.", "The remaining notes are on the crystal's structure and ground state.", "At its size, the gap in r²SCAN is typically 20 to 40% too narrow, by our tests, and can be under half the real one."]}, "run_times": {"this_property": ["HSE06 single point (6 atoms, 64 k-points): 6 s on 16 vCPUs (AMD EPYC).", "HSE06 DFPT permittivity and Born charges with their ground state (6 atoms, 64 k-points, 240-point k-mesh for the field's response in a reduced basis, 960-point k-mesh for the sum of the electric susceptibility, 3×3×3 k-mesh for the exact exchange in that response): 5.0 min on 32 vCPUs (AMD EPYC).", "Together these used 2.7 vCPU-hours."]}}